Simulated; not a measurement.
{"formula": "BaGa7", "space_group": "C2/m", "property": "electric field gradients and quadrupole couplings", "method": {"name": "r²SCAN", "program": "dft", "known_error": "In our tests on 74 crystals, 83 quadrupole couplings of various elements lay typically 10% from the measured ones, and within 25% four times in five, though small ones can be far off."}, "notes": ["The gradients are for atoms at rest. Vzz is the tensor's principal value of largest size. A coupling is the size of eQVzz/h, for the isotope's tabulated quadrupole moment Q (Stone, IAEA, INDC(NDS)-0833, 2021). A site's number counts its element's sites in the structure's order."], "caution": "Some of these results are doubtful; see the notes after them.", "values": {"sites": {"Ba": {"Vzz_1e21_V_per_m2": -4.41, "asymmetry": 0.81, "isotope": "137Ba", "quadrupole_coupling_size_MHz": 25.2, "highest_NQR_line_MHz": 13.9}, "Ga1": {"Vzz_1e21_V_per_m2": -10.4, "asymmetry": 0.96, "Vzz_axis": "towards a neighbouring Ga", "isotope": "69Ga", "quadrupole_coupling_size_MHz": 42.9, "highest_NQR_line_MHz": 24.5}, "Ga2": {"Vzz_1e21_V_per_m2": 7.07, "asymmetry": 0.44, "Vzz_axis": "at 77° to its shortest bond (to Ga)", "isotope": "69Ga", "quadrupole_coupling_size_MHz": 29.2, "highest_NQR_line_MHz": 15.1}, "Ga3": {"Vzz_1e21_V_per_m2": 6.98, "asymmetry": 0.69, "Vzz_axis": "at 90° to its shortest bond (to Ga)", "isotope": "69Ga", "quadrupole_coupling_size_MHz": 28.9, "highest_NQR_line_MHz": 15.5}}}, "structure": {"cell": {"a": 10.832, "b": 6.975, "c": 5.029, "beta": 113.71}, "sites": [["Ba", "2a", 0, 0, 0], ["Ga", "2b", 0, 0.5, 0], ["Ga", "4i", 0.2576, 0, 0.7258], ["Ga", "8j", 0.1322, 0.3186, 0.6428]], "relaxed_in": "r²SCAN", "starting_structure": "a calculated one from the Alexandria database"}, "ground_state": {"method": "r²SCAN", "program": "dft", "energy_above_hull_meV_per_atom": 107, "magnetic_order": "none"}, "notes_on_the_results": {"notes": ["By Löwdin's projections, Ga1's p orbital along the axis of Vzz holds 0.76 electrons, and the two across it 0.61 each on average; Ga2's p orbital along the axis of Vzz holds 0.60 electrons, and the two across it 0.74 each on average; Ga3's p orbital along the axis of Vzz holds 0.55 electrons, and the two across it 0.69 each on average. These counts move charge from anions to cations, so they compare only between sites with like neighbours, and to about 0.03 electron. In our tests an imbalance of under 0.2 electron followed the gradient poorly.", "At Ba, a coarser mesh of k-points may change the gradient by up to a quarter, or by 0.04 × 10²¹ V/m² where it is small.", "Where the asymmetry is near 1, Vzz's sign and axis say little."]}, "run_times": {"this_property": ["r²SCAN single point with electric field gradients, 2 runs (8 atoms): 18 s (1,152 k-points) and 31 s (2,304 k-points) on 16 vCPUs (AMD EPYC).", "r²SCAN single point (8 atoms, 576 k-points): 17 s on 16 vCPUs (AMD EPYC).", "Together these used 18 vCPU-minutes."]}}